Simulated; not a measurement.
{"formula": "ScPaVO6", "space_group": "C2", "property": "magnetic ground state among collinear orders", "method": {"name": "r²SCAN", "program": "dft", "known_error": "On insulators without a U in our tests, it told rightly whether a magnet has a net moment or is an antiferromagnet in 124 of 135, missed measured ordered moments by 0.4 μB on average, and gave an order to 9 of 22 that really have none. Its competing phases and elements may have used any of our builds. Put on one zero, their energies agreed within 0.13 meV per atom in nine of ten, but about one magnetic run in fifty ended in another state."}, "notes": ["The moments are spins alone, and a site's is that within a sphere whose radius is about 0.4 of its atom's shortest bond.", "A label such as Pa1 counts that element's sites, in the structure's order.", "The values with spin–orbit coupling rest on a further run, with no atom moved and the spins started along c. All the others leave it out.", "Few compounds of Pa have been made, so a missing competing phase is likelier than usual."], "caution": "Some of these results are doubtful; see the notes after them.", "structure": {"cell": {"a": 5.179, "b": 8.889, "c": 9.553, "beta": 90.08}, "sites": [["Sc", "4c", 0.0097, 0, 0.2494], ["Pa", "2a", 0, 0.3305, 0], ["Pa", "2b", 0, 0.3302, 0.5], ["V", "4c", 0.0041, 0.6651, 0.2501], ["O", "4c", 0.1413, 0.8137, 0.6404], ["O", "4c", 0.1527, 0.5046, 0.6327], ["O", "4c", 0.156, 0.5129, 0.1413], ["O", "4c", 0.1641, 0.8231, 0.1339], ["O", "4c", 0.1768, 0.1639, 0.6338], ["O", "4c", 0.1908, 0.1638, 0.1318]], "relaxed_in": "r²SCAN", "starting_structure": "a calculated one from the Alexandria database"}, "values": {"magnetic_order": "ferromagnetic", "kind_of_order_is_decided_in_this_method": false, "net_moment_μB_per_formula_unit": 1.0, "magnetisation_T": 0.11, "site_moments_μB": {"Pa1": 0.03, "Pa2": 0.03, "V": 0.75, "O3": -0.03, "O1": -0.04}, "with_spin_orbit": {"sizes_of_spin_moments_μB": {"V": 0.75}, "net_spin_moment_μB_per_formula_unit": 1.0}, "without_it_on_the_same_k_points": {"sizes_of_spin_moments_μB": {"V": 0.75}, "net_spin_moment_μB_per_formula_unit": 1.0}, "list_of_orders_from_another_structure_or_filling": [{"order": "spins opposed in half of the V–V pairs at 4.77 Å and 2/3 at 5.15 Å", "energy_meV_per_magnetic_atom": -101}, {"order": "spins opposed in all of the V–V pairs at 4.77 Å and 2/3 at 5.15 Å", "energy_meV_per_magnetic_atom": -95}, {"order": "spins opposed in none of the V–V pairs at 4.77 Å and 2/3 at 5.15 Å", "energy_meV_per_magnetic_atom": -94}, {"order": "parallel spins", "energy_meV_per_magnetic_atom": 0}]}, "ground_state": {"method": "r²SCAN", "program": "dft", "energy_above_hull_meV_per_atom": 76}, "notes_on_the_results": {"notes": ["Opposed spins lay about as low or lower in the rougher runs, and that order may not have been relaxed in the structure by which parallel spins then gained, so the kind of order isn't decided.", "By their coarse meshes of k-points, the list's energies can be several meV off.", "The crystal's relaxation began in space group P312 with 9 atoms in the primitive cell, and didn't keep that symmetry.", "This is the lowest state found from ten collinear starts. The list's distances and energies, per V, are from rougher runs with fewer k-points, on the structure to which parallel spins first relaxed. With the two compared states relaxed and with the full k-points, the best other state lies 1.6 meV per V higher. The list leaves out further states, from +46 up. In the list, the state at 0 is a metal.", "Parallel spins gain 165 meV per V on leaving the crystal's symmetry, under which the electrons share a degenerate level's orbitals equally. That comes from filling some of those orbitals rather than others, together with the distortion, and mostly from the filling if the atoms hardly move.", "The list is from before parallel spins gained 165 meV per V, so its differences hold much of that gain, and aren't couplings of the spins.", "Without a U, the gap in r²SCAN of a compound with moments on an open d shell can be several times too narrow."]}}